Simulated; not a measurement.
{"formula": "FeCo", "space_group": "Pm-3m", "property": "dilute substitutional solute", "of": {"solute": "La"}, "method": {"name": "r²SCAN supercell, relaxed in a fixed cell and corrected for its strain", "program": "dft", "known_error": "In pure non-magnetic metals, plain r²SCAN missed 22 measured heats of solution by 0.13 eV on average and up to 0.5, 32 changes of volume by 0.6 Å³ and up to 3.8, with transition metals' the worst, and 18 bindings with a vacancy by 0.07 eV and up to 0.2, and all three heats at saturation were 0.3 to 0.7 eV too high; no compound was checked; no magnet was checked in this functional."}, "notes": ["One atom of La took the place of one of Fe or Co in a ferromagnetic supercell of 64 atoms that repeats every 9.8 Å, and the atoms were relaxed in the fixed cell. Each of two unlike sites was calculated.", "No site between the atoms was calculated. Each relaxation kept its starting symmetry, so a lower form with less would have been missed. Zero-point motion and the entropy of vibrations are left out.", "The remaining notes are on the crystal's structure and ground state.", "r²SCAN can give a metal moments that are too large, or that the real one lacks, and can choose the wrong order."], "structure": {"cell": {"a": 2.838}, "sites": [["Fe", "1a", 0, 0, 0], ["Co", "1b", 0.5, 0.5, 0.5]], "relaxed_in": "r²SCAN", "starting_structure": "a measured one from the Crystallography Open Database"}, "values": {"replaces": "Fe", "heat_of_solution_from_its_element_eV": 4.06, "chemical_potential_of_the_replaced_atom_for_that_heat_from_its_element_eV": -0.43, "heat_of_solution_at_saturation_eV": 4.19, "change_of_volume_Å3_per_solute_atom": 17.2, "solute_moment_μB": -0.2}, "ground_state": {"method": "r²SCAN", "program": "dft", "energy_above_hull_meV_per_atom": 0, "magnetic_order": "ferromagnetic"}, "notes_on_the_results": {"notes": ["Its heat of solution on Fe is 4.06 eV, counted from double hcp La (space group P6_3/mmc). That is for the growth of the host that favours the solute most, with a chemical potential, counted from the element at 0 K, of −0.43 eV for Fe, in equilibrium with solid Fe₃Co₄ from Alexandria. It would be 5.00 eV on Co, in the growth that favours each. At saturation the heat on Fe is 4.19 eV, with chemical potentials, counted from the elements at 0 K, of −0.13 eV for La and −0.43 eV for Fe, in equilibrium with solid LaCo from our own calculations. The higher that is, the less dissolves.", "Relaxing moves the nearest atoms: 8 Co by 0.14 Å outwards on average; 6 Fe by 0.10 Å outwards on average. By the cell's stress and the host's bulk modulus, each atom of La would swell the crystal by 17.2 Å³, or 150% of a mean atom's volume. For the fixed cell's strain, 0.17 eV has been taken off its energy there. For so large a misfit, larger cells changed the heats by up to 0.2 eV in our tests. The La has a moment of 0.20 μB, against the host's. It changes the crystal's net moment by −5.31 μB."]}, "run_times": {"this_property": ["Choice of a supercell: 4 s on 16 vCPUs (AMD EPYC).", "r²SCAN single point, 3 runs (2 atoms, 6,912 k-points, spin-polarised): 5 to 9 s each on 4 vCPUs (AMD EPYC), summing to 22 s.", "r²SCAN single point, 2 runs (64 atoms, 6×6×6 k-mesh, spin-polarised): 93 to 97 s each on 16 vCPUs (AMD EPYC).", "r²SCAN relaxation in a fixed cell, 4 runs (64 atoms, 3×3×3 k-mesh, spin-polarised): from 36 s (4 steps) to 62 s (6 steps) on 16 vCPUs (AMD EPYC), summing to 3.2 min.", "Together these used 1.7 vCPU-hours.", "Its runs, timed or not, include those on the perfect crystal, but not any shared ones behind its elements' energies and its competing phases."]}}